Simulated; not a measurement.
{"formula": "La3SnSb", "space_group": "Cmmm", "property": "orbital make-up of the electronic states", "method": {"name": "r²SCAN+rVV10, with Löwdin's projections of the states", "program": "our DFT code", "known_error": "In our tests on 61 crystals, our DFT code and VASP agreed within 0.05 eV on a centre and 1 point on a share nine times in ten, but another choice of orbitals often changes a share by 10 to 60% of itself, and typically moves a centre by 0.1 eV, or by 0.3 for an early metal's d and 0.7 for a metal's p."}, "notes": ["Our DFT code projects the states on free atoms' orbitals, made orthogonal by Löwdin's method, and our own script averages over energy, so counts and shares are approximate.", "A shell's centre is the mean energy of the middle 80% of its filled states, over all its element's atoms, and its marks are the means around their 10% and 90% points. Its count includes its share of the bonds, so a formally empty shell has one too.", "Energies are from the Fermi level, and states are counted down to −12 eV, or −17 for La 5d, Sn 5s, Sn 5p, Sb 5s and Sb 5p. A shell may have gaps between its marks, so its centre is a mean and needn't be a level. Weight in a distant band can pull a mark far out, and the centre too.", "Densities of states are of both spins, and are converged to about 5%, except beside narrow peaks and in dips. Those at the Fermi level are averaged over about 0.1 eV, so beside a steep edge they take in its tail.", "The rest of the states lies in shells that aren't named, such as most elements' outer s, or in no orbital, as between the atoms. Most metals' empty p shells aren't projected on, so their neighbours' counts and shares take in part of that weight.", "The d shell of La is wide enough to take in part of the neighbours' states, so its weight in the filled states and at the Fermi level can be too high.", "The f shell of La is empty in the free atom, so its count is mixed in from other states, and its weight in the filled states and at the Fermi level depends much on the projection.", "These states are calculated without spin–orbit coupling, which would split Sb 5p and Sn 5p."], "values": {"filled_shells": {"La 5d": {"electrons_per_atom": 2.1, "centre_eV": -1.6, "lower_mark_eV": null, "upper_mark_eV": -0.3}, "La 4f": {"electrons_per_atom": 0.1, "centre_eV": -1.25, "lower_mark_eV": -3.6, "upper_mark_eV": -0.3}, "Sn 5s": {"electrons_per_atom": 1.3, "centre_eV": -6.88, "lower_mark_eV": -7.4, "upper_mark_eV": -5.8}, "Sn 5p": {"electrons_per_atom": 2.9, "centre_eV": -1.5, "lower_mark_eV": -2.7, "upper_mark_eV": -0.5}, "Sb 5s": {"electrons_per_atom": 1.5, "centre_eV": -9.18, "lower_mark_eV": -9.6, "upper_mark_eV": -8.4}, "Sb 5p": {"electrons_per_atom": 3.6, "centre_eV": -2.46, "lower_mark_eV": -3.4, "upper_mark_eV": -1.3}}, "states_at_the_fermi_level_per_eV_per_atom": 0.35, "mean_states_per_eV_per_atom_in_ranges_from_the_fermi_level": {"−1.5 to 0 eV": 0.77, "−0.3 to 0 eV": 0.64, "0 to 0.3 eV": 0.68, "0 to 1.5 eV": 1.05}, "shares_at_the_fermi_level_percent": {"La 5d": 75, "Sn 5p": 7, "La 4f": 5, "Sb 5p": 2, "the rest": 10}, "states_at_the_fermi_level_per_eV_per_atom_of_its_element": {"La 5d": 0.45, "La 4f": 0.031, "Sn 5s": 0.004, "Sn 5p": 0.12, "Sb 5s": 0.004, "Sb 5p": 0.038}}, "structure": {"cell": {"a": 12.107, "b": 12.323, "c": 4.443}, "sites": [["La", "4e", 0.25, 0.25, 0], ["La", "4h", 0.1553, 0, 0.5], ["La", "4j", 0, 0.3464, 0.5], ["Sn", "4g", 0.3536, 0, 0], ["Sb", "4i", 0, 0.1493, 0]], "relaxed_in": "r²SCAN+rVV10", "starting_structure": "a calculated one, made by putting other elements into a structure from the Materials Project or the Crystallography Open Database and relaxing it with the learned potential PET-OMat"}, "ground_state": {"method": "r²SCAN+rVV10", "program": "our DFT code", "energy_above_hull_meV_per_atom": 21, "magnetic_order": "none"}, "notes_on_the_results": {"notes": ["Part of La 5d lies far down, among the s bands, which pull its lower mark down to −5.4 eV, so that isn't given as a value.", "Within 1.5 eV of the Fermi level the density of states, per eV and atom and averaged over about 0.1 eV, is highest (1.82) at the upper end of that range. Within 1.5 eV of the Fermi level it is lowest (0.35) at the Fermi level."]}, "run_times": {"this_property": ["Our DFT code, r²SCAN+rVV10 single point with density of states (10 atoms, 128 k-points, 960-point k-mesh for the density of states): 41 s on 16 vCPUs (AMD EPYC)."]}}